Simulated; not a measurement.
{"formula": "Zr2Ir6B", "space_group": "P4/mmm", "property": "relaxed structure and formation energy", "method": {"name": "r²SCAN", "program": "our DFT code", "known_error": "On alloys and other crystals with few anions or none in our tests, it missed measured formation enthalpies by 0.05 eV per atom and volumes by 1.5% on average. Its competing phases and elements may have used any of our builds. Put on one zero, their energies agreed within 0.13 meV per atom in nine of ten, but about one magnetic run in fifty ended in another state."}, "notes": ["A learned potential took the relaxation's first steps, and DFT finished it. No distortion of lower symmetry was looked for, except any that an order of spins or orbitals brings, so the crystal may be unstable against one.", "The values with spin–orbit coupling rest on a further run, with no atom moved. All the others leave it out. In our tests on six compounds, our DFT code and VASP differed by 0.01 eV per atom on average in the coupling's effect on the formation energy.", "The hull is built from a list of measured and predicted phases of these elements, in the same method. Most of those were relaxed by a learned potential and then loosely by DFT, which in a few left the potential's cell as it was.", "In our tests the cohesive energies of 22 transition metals missed by 0.4 eV per atom on average, and a compound carries its elements' errors in proportion.", "The states at the Fermi level are averaged over about 0.1 eV.", "A label such as Ir1 counts that element's sites, in the structure's order.", "The formation energy is relative to ω-Zr (lower in r²SCAN than its usual form), fcc Ir and α-rhombohedral B.", "The relaxed crystal is itself among the listed phases, one from the Materials Project."], "values": {"formation_energy_eV_per_atom": -0.794, "energy_above_hull_meV_per_atom": 93, "cohesive_energy_eV_per_atom": 7.5, "band_gap_eV": 0.0, "states_at_fermi_level_per_eV_per_atom": 0.37, "unenhanced_sommerfeld_coefficient_mJ_per_K2_per_mol_of_atoms": 0.88, "density_g_per_cm3": 16.85, "volume_Å3_per_atom": 14.74, "magnetic_order": "none", "formation_energy_with_spin_orbit_eV_per_atom": -0.767, "band_gap_with_spin_orbit_eV": 0.0, "states_at_fermi_level_with_spin_orbit_per_eV_per_atom": 0.38, "dimensions_of_bonding": 3, "is_polar": false, "nearest_neighbours_Å": {"Ir–B": 2.04, "Zr–Ir": 2.78}, "neighbours": {"Zr": "12 Ir (4 at 2.78, 4 at 2.88 and 4 at 2.93 Å) [cuboctahedron]", "Ir1": "4 Zr at 2.78 Å and 8 Ir (4 at 2.79 and 4 at 2.88 Å) [cuboctahedron]", "Ir2": "2 B at 2.04 Å (180° apart), 8 Ir (4 at 2.88 and 4 at 2.91 Å) and 4 Zr at 2.93 Å", "Ir3": "1 B at 2.08 Å, 8 Ir (4 at 2.79 and 4 at 2.91 Å) and 4 Zr at 2.88 Å", "B": "6 Ir (4 at 2.04 and 2 at 2.08 Å) [BIr₆ octahedron]"}, "shortest_distances_of_other_pairs_Å": {"Zr–Zr": 3.78}, "lowest_mixture_of_other_formulas": [{"formula": "ZrIr3", "space_group": "Pm-3m", "share_of_atoms": 0.667, "formation_energy_eV_per_atom": -0.802, "structure_is_from": "the Materials Project"}, {"formula": "ZrIr3B2", "space_group": "R-3m", "share_of_atoms": 0.333, "formation_energy_eV_per_atom": -0.665, "structure_is_by_analogy": true}], "energy_above_that_mixture_meV_per_atom": -38}, "structure": {"cell": {"a": 4.08, "c": 7.972}, "sites": [["Zr", "2g", 0, 0, 0.2631], ["Ir", "2e", 0, 0.5, 0.5], ["Ir", "2f", 0, 0.5, 0], ["Ir", "2h", 0.5, 0.5, 0.2608], ["B", "1c", 0.5, 0.5, 0]], "relaxed_in": "r²SCAN", "before_relaxation": {"source": "a calculated one from the Materials Project", "space_group": "P4/mmm", "cell": {"a": 4.113, "c": 8.016}, "sites": [["Zr", "2g", 0, 0, 0.2616], ["Ir", "2e", 0, 0.5, 0.5], ["Ir", "2f", 0, 0.5, 0], ["Ir", "2h", 0.5, 0.5, 0.2614], ["B", "1c", 0.5, 0.5, 0]]}}, "notes_on_the_results": {"notes": ["The crystal lies 93 meV per atom above another structure of this formula, one from the Materials Project in space group Fm-3m. That structure has a formation energy of −0.887 eV per atom and 14.6 Å³ per atom, and is listed with 9 atoms in its primitive cell. On its own mesh of k-points, that structure's gap is zero in r²SCAN. The Materials Project or the COD lists a sample in that space group.", "No lower state came from starting with parallel spins."]}, "run_times": {"relaxation_and_ground_state": ["The learned potential PET-MAD, first guess at the structure, which DFT may not use (9 atoms): 18 s on 4 vCPUs (AMD EPYC).", "Our DFT code, r²SCAN single point, 5 runs (9 atoms): from 10 s (216 k-points, light settings) to 25 s (648 k-points) on 4 vCPUs (Intel Xeon), summing to 81 s.", "Our DFT code, r²SCAN relaxation (9 atoms, 294 k-points, 5 steps): 21 s on 4 vCPUs (Intel Xeon).", "Our DFT code, r²SCAN single point with band energies (9 atoms, 384 k-points, bands at 160 k-points): 10 s on 16 vCPUs (Intel Xeon).", "Our DFT code, r²SCAN single point with density of states (9 atoms, 128 k-points, 1,024-point k-mesh for the density of states): 24 s on 4 vCPUs (Intel Xeon).", "Our DFT code, r²SCAN+SOC single point with density of states (9 atoms, 128 k-points, 1,024-point k-mesh for the density of states): 22 s on 16 vCPUs (Intel Xeon).", "Together these used 18 vCPU-minutes."]}}